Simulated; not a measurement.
{"molecule": "triaz", "what": "The cross section and rate for the ionisation of the neutral radical of the 1,3-diisopropyltriazenido ligand by electrons, with its polarisability, in the gas", "formula": "C6H14N3", "smiles": "CC(C)[N]N=NC(C)C", "about": "Each species is calculated as one molecule in vacuum, in its lowest form found. Molecules are chosen to fill series, and some have never been made.", "method": {"structure": "The lowest form found of the neutral, a doublet, from starts that the learned potential OrbMol-v2 proposed. It was relaxed in ωB97X-D3(BJ), in PySCF.", "cross_section": "The binary-encounter-Bethe (BEB) model of Kim and Rudd (Phys. Rev. A 50, 3954), a formula with no fitted constant, on the binding and kinetic energies of Hartree–Fock orbitals from PySCF 2.15.1. Those are in def2-TZVP. The level with the largest share (77%) of the orbital that ωB97X-D3(BJ)'s ion lacks is moved to ωB97M-V's vertical ionisation energy, as is any that lies above that, and the others keep Hartree–Fock's energies, which are often too deep. The rates depend strongly on those levels, so they're rougher than the peak. It's the total over all the ions that a collision gives, but leaves out excitation followed by autoionisation. Orbitals of like energies are listed together.", "on_G₀W₀'s_levels": "The same sum, on ωB97X-D3(BJ)'s orbitals in that basis, with their binding energies from PySCF's G₀W₀ (density-fitted, by analytic continuation), and with no level moved. Each estimates a band of the photoelectron spectrum, without spin–orbit coupling, though beyond about 20 eV a real band often breaks up into satellites. Levels that DFT puts deeper than 40 eV only keep DFT's energies, and are marked so. A level's make-up is Löwdin's, in the free atoms' orbitals. Each spin has levels of its own, which only roughly stand for the ion's multiplets.", "dipole_and_polarisability": "ωB97M-V without its VV10 term, in PySCF, with all electrons in x2c-TZVPPall and diffuse functions. The polarisability is the electronic part alone, from the dipole in small static fields."}, "checks_against_measurements": ["On 13 measured peak cross sections of main-group molecules (etchants, CO2 and halides of Si, Ga, Ge and Sn), BEB on Hartree–Fock's levels is off by a mean of 1.54 Å² (20.6%), and it misses the limits that were set beforehand (20% in values, 50% in their differences, and 85% of those with the right sign). Its mean signed error is -9.8%, and its largest is 3.71 Å². Its differences between related molecules are 38% off, and 10 of the 11 that are clearly not zero have the right sign. On those 13, BEB on G₀W₀'s levels is off by 22.7%, and misses the limits too. On 7 more (alcohols, oxides of nitrogen and C2H2), which are too few to judge, the two are off by 12.5% and 20.6%, or 16.1% and 19.5% with a rough value for SiMe4.", "The rates, and the cross sections away from the peak, aren't checked.", "On 240 measured photoelectron bands up to 20 eV, of 50 small closed-shell molecules with no metal (matched in order), G₀W₀ is off by a mean of 0.24 eV (1.6%) and at most 1.0 eV, which passes the limit of 3% that was set beforehand. On 58 measured first bands of closed shells, many with heavy atoms, G₀W₀ is off by a mean of 0.15 eV (1.3%) and at most 0.5 eV, which passes the limit of 3% that was set beforehand. Radicals' aren't checked.", "On 16 measured polarisabilities (of hydrides, halides, three metallocenes and OsO4), ωB97M-V is off by a mean of 0.31 Å³ (3.6%), which passes the limit of 6% that was set beforehand, as do its trends. It had no case like this one, so this counts as unchecked."], "vertical_ionisation_energy_eV": {"ωB97M-V": 8.14, "PBE0-D3(BJ)": 8.15, "r²SCAN-D4": 8.02, "B2GP-PLYP-D3(BJ)": 7.96, "CCSD(T)": 7.92}, "Hartree–Fock_orbitals_[binding_eV,kinetic_eV,electrons]": [[9.8, 51.4, 2, "moved to the ionisation energy"], [11.1, 48.5, 2], [12.5, 40.3, 1], [13.1, 36.5, 2], [13.2, 32.7, 3], [13.6, 32.8, 2], [13.7, 38.0, 1], [14.6, 31.2, 4], [14.8, 29.3, 5], [15.1, 35.7, 1], [15.5, 29.5, 1], [16.0, 30.5, 1], [16.5, 29.8, 4], [17.4, 36.8, 3], [18.0, 38.5, 1], [18.8, 35.0, 1], [19.3, 37.4, 1], [20.0, 39.6, 1], [20.8, 41.3, 1], [21.6, 41.0, 2], [23.6, 44.1, 2], [25.5, 35.1, 4], [28.1, 41.7, 2], [29.5, 38.7, 2], [32.5, 50.3, 1], [34.2, 55.1, 1], [38.5, 58.5, 2], [305.7, 435.9, 12], [424.9, 602.0, 6]], "BEB_cross_section_Å²": {"10 eV": 0.295, "12 eV": 0.67, "15 eV": 1.88, "20 eV": 5.99, "30 eV": 12.7, "50 eV": 18.8, "70 eV": 20.3, "100 eV": 20.1, "200 eV": 16.3, "500 eV": 9.66, "1000 eV": 5.88}, "its_peak": {"eV": 80, "Å²": 20.4}, "BEB_rate_coefficient_for_Maxwellian_electrons_m³_per_s": {"kT = 2 eV": {"value": 4.4e-16, "with_the_methods'_highest_and_lowest_ionisation_energies": [4.4e-16, 4.9e-16]}, "kT = 3 eV": {"value": 3.3e-15, "with_the_methods'_highest_and_lowest_ionisation_energies": [3.3e-15, 3.5e-15]}, "kT = 5 eV": {"value": 2.2e-14, "with_the_methods'_highest_and_lowest_ionisation_energies": [2.2e-14, 2.3e-14]}, "kT = 10 eV": {"value": 1.3e-13, "with_the_methods'_highest_and_lowest_ionisation_energies": [1.3e-13, 1.3e-13]}}, "on_G₀W₀'s_levels": {"G₀W₀_levels_[binding_eV,kinetic_eV,electrons,make-up]": [[8.4, 53.9, 1, "82% N 2p"], [9.1, 50.1, 1, "76% N 2p"], [9.5, 50.6, 1, "75% N 2p"], [10.0, 49.2, 1, "65% N 2p"], [10.9, 46.1, 1, "52% N 2p, 20% H 1s"], [12.3, 36.0, 3, "63% C 2p, 27% H 1s"], [12.5, 33.7, 2, "58% C 2p, 34% H 1s"], [12.7, 34.0, 3, "62% C 2p, 28% H 1s"], [13.6, 33.4, 3, "47% C 2p, 33% H 1s"], [13.9, 29.5, 3, "57% C 2p, 35% H 1s"], [13.9, 31.9, 4, "53% C 2p, 33% H 1s"], [14.6, 30.7, 2, "64% C 2p, 22% H 1s"], [14.9, 36.3, 1, "42% C 2p, 27% N 2p"], [15.3, 30.0, 3, "62% C 2p, 24% H 1s"], [15.7, 35.2, 1, "44% C 2p, 34% N 2p"], [15.7, 37.5, 2, "64% N 2p, 22% C 2p"], [16.1, 39.5, 1, "45% N 2p, 33% C 2p"], [17.2, 34.7, 2, "47% C 2p, 28% N 2p"], [18.0, 39.2, 2, "36% C 2p, 22% N 2p"], [19.5, 42.4, 2, "28% C 2s, 26% H 1s"], [20.8, 44.3, 2, "26% C 2s, 21% C 2p"], [22.6, 35.9, 4, "48% C 2s, 32% H 1s"], [24.6, 42.4, 2, "48% C 2s"], [25.6, 39.7, 2, "56% C 2s"], [28.3, 53.9, 2, "40% N 2s, 32% N 2p"], [32.7, 59.8, 2, "72% N 2s"], [279.8, 435.5, 12, "99% C 1s", "DFT's"], [393.7, 601.4, 6, "100% N 1s", "DFT's"]], "BEB_cross_section_Å²": {"10 eV": 0.202, "12 eV": 0.734, "15 eV": 2.66, "20 eV": 7.67, "30 eV": 15.2, "50 eV": 21.7, "70 eV": 23.1, "100 eV": 22.6, "200 eV": 18.1, "500 eV": 10.7, "1000 eV": 6.47}, "its_peak": {"eV": 76, "Å²": 23.2}, "BEB_rate_coefficient_for_Maxwellian_electrons_m³_per_s": {"kT = 2 eV": 4.9e-16, "kT = 3 eV": 4e-15, "kT = 5 eV": 2.8e-14, "kT = 10 eV": 1.5e-13}, "agreement": "Its first level, at 8.38 eV, is 3% above ωB97M-V's vertical ionisation energy. Its peak is 13% above that on Hartree–Fock's levels, and its rate at kT = 3 eV is 23% above theirs."}, "in_ωB97M-V": {"dipole_moment_D": 1.83, "mean_polarisability_Å³": 16.7}, "atoms_in_ωB97X-D3(BJ)_Å": "C 0.000 0.000 0.000; C 1.144 -0.017 1.008; C 0.852 0.847 2.236; N 2.354 0.503 0.344; N 3.409 -0.046 0.728; N 4.567 0.426 0.715; C 5.622 -0.603 0.641; C 6.831 -0.107 1.426; C 5.948 -0.863 -0.831; H -0.928 -0.374 0.461; H 0.235 -0.629 -0.871; H -0.178 1.026 -0.358; H 1.337 -1.054 1.335; H 0.700 1.897 1.939; H -0.058 0.495 2.747; H 1.688 0.810 2.951; H 5.238 -1.533 1.095; H 7.201 0.839 1.000; H 7.645 -0.848 1.390; H 6.568 0.072 2.479; H 6.745 -1.618 -0.920; H 5.061 -1.228 -1.372; H 6.291 0.064 -1.317", "run_times": ["ωB97X-D3(BJ) relaxations of a neutral species, with its vibrations, and its single points in four functionals and with spin–orbit coupling, and its ions at that structure, its Hartree–Fock orbitals and its dipole in small fields, in PySCF (23 atoms): 1,831 s on 8 vCPUs (AMD EPYC).", "ωB97X-D3(BJ) single points of a neutral and its cation, with the neutral's Hartree–Fock orbitals and G0W0 levels, in PySCF (23 atoms): 361 s on 8 vCPUs (AMD EPYC)."]}